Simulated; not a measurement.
{"formula": "NbN", "space_group": "Fm-3m", "property": "the elastic constants, and the bulk, shear and Young's moduli", "method": {"name": "small strains, starting from the crystal as relaxed in revPBE+D3", "program": "our DFT code", "run_in": "revPBE+D3", "as_run": ["Our DFT code strained the relaxed crystal, in revPBE+D3."], "in_general": "The cell is strained slightly along each independent direction, its atoms are relaxed, and the elastic constants are read from the stresses, in the ground state's own method and magnetic order. The moduli are Hill's means for a dense polycrystal at 0 K. They say how a perfect crystal gives at first, and nothing of when it yields or breaks. Our DFT code, VASP or ABINIT gives the forces and stresses, and our own scripts fit the constants to them. Outside our DFT code they also relax the atoms, and they correct VASP's stress for its cutoff."}, "notes": ["Our DFT code strained the relaxed crystal, in revPBE+D3."], "caution": "Some of these results are doubtful; see the notes after them.", "structure": {"cell": {"a": 4.365}, "sites": [["Nb", "4a", 0, 0, 0], ["N", "4b", 0.5, 0.5, 0.5]], "relaxed_in": "revPBE+D3", "starting_structure": "a measured one from the Crystallography Open Database"}, "values": {"bulk_modulus_in_GPa": 335, "shear_modulus_in_GPa": 142, "Young's_modulus_in_GPa": 374}, "notes_on_the_results": {"notes": ["Elastic constants in GPa (atoms relaxed under strains of about 2%): C₁₁ = 771, C₁₂ = 117, C₄₄ = 75.1.", "A polycrystal, by Hill's mean: bulk modulus 335 GPa, shear modulus 142 GPa, Young's modulus 374 GPa, Poisson's ratio 0.31. The crystal is so anisotropic that the mean is only a rough guide, since Reuss's and Voigt's bounds put the shear modulus between 109 and 176 GPa."]}, "run_times": {"this_calculation": ["Our DFT code, revPBE+D3 relaxation in a fixed cell for the elastic constants, 2 runs (2 atoms, 26×26×26 k-mesh, 1 step): 2 to 4 s each on 16 vCPUs."]}}